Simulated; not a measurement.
{"material": "A free film of rutile (P4₂/mnm) SnO2 with (100) faces, 6 layers of cations thick, in a 2×1 cell, at its crystal's own lattice, with 3 × (HF taken up) on each face of the cell", "series": ["A free film of rutile (P4₂/mnm) SnO2 with (100) faces, 6 layers of cations thick, in a 2×1 cell, at its crystal's own lattice, with both faces ended alike. What changes is the ending.", "A free film of rutile (P4₂/mnm) SnO2 with (100) faces, 6 layers of cations thick, in a 2×1 cell, at its crystal's own lattice, with n × (HF taken up) on each face of the cell. What changes is the number n."], "method": "Plane-wave PAW DFT in VASP 6.6.1, with static nuclei and a 600 eV cutoff, on a neutral periodic film of Sn12O24F6H6 with 14 Å of vacuum and a dipole correction. It was cut from the crystal's r²SCAN+rVV10 structure (indexed on a cell of 4.748, 4.748 and 3.201 Å at 90.0°, 90.0° and 90.0°), with a face of 6.401 × 4.748 Å at 90.0°. Energies are on a 2×3 k-mesh that is shifted off Γ. Levels are on a 3×4 one with Γ, which can miss a band's edge, and so are HSE06's energies, as differences from r²SCAN+rVV10's. One-shot HSE06 is HSE06's energy and levels on r²SCAN+rVV10's orbitals, without self-consistency. There is no vibrational energy, substrate or electrode. The learned potential PET-MAD, with an electrostatic term of ours, relaxed 543 arrangements of a face on 1 cut of the crystal, with the inside held, and then 48 whole films. With its steps, r²SCAN+rVV10 relaxed 3 structures, and this is the lowest that keeps the phase. The others ended +0.02 and +0.04 eV from it. No larger cell was searched, and no other phase unless the film fell into it. Its cations were cut only as they can be in the face's smallest cell. Every atom was free, with no symmetry. The other functionals' values are single points on that structure and on its crystal's. By our own marks, a film keeps its phase if at most a twentieth of its middle layers' bonds break, as few are new, and as vectors they lie within 0.35 Å of the crystal's on average. A bond that moves by over 1.2 Å counts as broken.", "known_errors": ["We have no measured energy for this sort of ending.", "The crystals' ionisation energies in HSE06, one-shot or self-consistent, against 9 from photoemission on oxides and GaN: 7% off on average (our mark is 10%), and 3 are too large in size; the changes between them are 71% off (mark 50%), and 24 of 27 go the right way. This missed our marks.", "A search with twice the effort, from another seed, found a lower form, by over 0.02 J/m², in 3 of 34 films with an ending or moved ions that keep their phase. The largest gain was 0.09 J/m², or 8% of their mean surface energy.", "The records give the forms so found, but a film with no such start may have missed as much.", "With hydrogen on the faces, the levels depend on which of several nearly tied arrangements is lowest. In 33 of our first 94 watered films with several forms, those within 0.1 eV of each other differed by over 0.5 eV in the vacuum's step, and by up to 1.9 eV, or 30% of an ionisation energy.", "In PBEsol, Quantum ESPRESSO's energies for each area differ from VASP's by 1.1% on average, in 82 of our bare films.", "On average over the 16 of our bare SnO2 films that had both, one-shot HSE06 differs from self-consistent HSE06 by 1.1% in the energy for each area, +0.05 eV (+0.6%) in the ionisation energy and +0.01 eV (+0.5%) in the gap."], "doubts": ["Some of these results are doubtful; see the notes after them."], "thickness_at_the_crystal's_density_nm": 1.42, "r²SCAN+rVV10_phase": "Of the 36 bonds that its middle has as cut, it has broken 0, and it has made 0 new. As vectors they lie 0.02 Å from the crystal's. The coordination there is 6.0. So it keeps its phase.", "energies": {"about": "The film's energy over that of its crystal and the gases, for the area of its two faces, so it's their mean. The cell takes up 6 HF, as free molecules at 0 K.", "surface_energy_J_per_m2": {"r²SCAN+rVV10": -0.763, "r²SCAN": -0.813, "PBEsol": -0.789, "LDA": -1.087, "one-shot HSE06": -0.685}, "the_compound's_usual_phase": "rutile (P4₂/mnm)", "the_film's_energy_over_that_phase's_crystal_and_the_gases_meV_per_cation": {"r²SCAN+rVV10": -241.2, "r²SCAN": -257.0, "PBEsol": -249.4, "LDA": -343.6, "one-shot HSE06": -216.7}, "coverage": "9.87 × (HF taken up) per nm²", "energy_of_the_change_from_the_bare_film_eV": {"for": "each (HF taken up)", "r²SCAN+rVV10": -1.546, "r²SCAN": -1.432, "PBEsol": -1.3, "LDA": -1.659, "one-shot HSE06": -1.283, "methods_agree_on_the_sign": "yes"}}, "r²SCAN+rVV10_stress": {"about": "The film's stress beyond its crystal's, as the mean of its two faces. It's positive where a face would shrink, and x is along the cell's first axis.", "surface_stress_N_per_m": {"xx": -0.45, "yy": 0.21, "xy": -0.1}}, "levels_eV": {"the_top's_vacuum_over_the_bottom's": {"r²SCAN+rVV10": 0.0, "r²SCAN": 0.0, "PBEsol": 0.0, "LDA": 0.0}, "about_the_edges": "Against the vacuum beside each face. The film's own edges are its last filled and first empty levels, wherever in the film they lie. The crystal's edges are those of the bulk, placed by the mean potential at the middle layers' cations, so they leave out surface states and confinement.", "the_film's_own_edges": {"r²SCAN+rVV10": {"top": {"ionisation_energy": 8.86, "electron_affinity": 6.62}, "bottom": {"ionisation_energy": 8.87, "electron_affinity": 6.62}, "gap": 2.24}, "one-shot HSE06": {"top": {"ionisation_energy": 9.74, "electron_affinity": 6.41}, "bottom": {"ionisation_energy": 9.75, "electron_affinity": 6.41}, "gap": 3.33}}, "the_crystal's_edges": {"r²SCAN+rVV10": {"top": {"ionisation_energy": 8.78, "electron_affinity": 7.0}, "bottom": {"ionisation_energy": 8.78, "electron_affinity": 7.01}, "gap": 1.78}, "one-shot HSE06": {"top": {"ionisation_energy": 9.65, "electron_affinity": 6.78}, "bottom": {"ionisation_energy": 9.65, "electron_affinity": 6.79}, "gap": 2.87}}, "change_in_the_crystal's_ionisation_energy_from_the_bare_film_as_the_faces'_mean": {"r²SCAN+rVV10": 0.42, "one-shot HSE06": 0.42, "methods_agree_on_the_sign": "yes"}}, "r²SCAN+rVV10_structure": {"about": "Coordinations are Hoppe's effective ones, with their weighted bond lengths. An anion's charge is Bader's, with its hydrogens'. A face's anions are those down to 1.2 Å under its outer layer of cations.", "space_group_within_0.05_A": "P1", "its_cut_leaves_two_like_faces": true, "the_crystal": {"coordination": 6.0, "bond_A": 2.061, "bader_charge_e": 2.6, "anions": ["8 O on 3 cations at 2.06 Å, -1.30 e"]}, "layers_of_cations_from_the_top": {"coordination": [5.9, 6.0, 6.0, 6.0, 6.0, 5.9], "bond_A": [2.041, 2.06, 2.06, 2.06, 2.06, 2.041], "bader_charge_e": [2.65, 2.6, 2.6, 2.6, 2.6, 2.65]}, "spacings_between_them_A": [2.363, 2.371, 2.371, 2.371, 2.363], "their_changes_from_the_crystal's_percent": [-0.5, -0.1, -0.1, -0.1, -0.5], "each_face's_anions_and_any_foreign_ones_inside": {"top": ["2 F on 1 cation at 1.97 Å, -0.75 e", "1 FH on 0 cations, +0.00 e", "2 O on 3 cations at 2.05 Å, -1.30 e", "2 OH on 2 cations at 2.07 Å, -0.60 e"], "bottom": ["2 F on 1 cation at 1.97 Å, -0.75 e", "1 FH on 0 cations, +0.00 e", "2 O on 3 cations at 2.05 Å, -1.30 e", "2 OH on 2 cations at 2.07 Å, -0.60 e"]}, "cell_A": [[6.401, 0.0, 0.0], [0.0, 4.748, 0.0], [0.0, 0.0, 32.0]], "fractional_positions": {"F": "0.0664 0.0435 0.7816; 0.2697 0.8003 0.7275; 0.7315 0.8217 0.7243; 0.4810 0.3213 0.2756; 0.0197 0.3000 0.2724; 0.8144 0.5405 0.2184", "H": "0.1459 0.9143 0.7653; 0.0013 0.2233 0.7418; 0.5138 0.1070 0.7201; 0.2636 0.6065 0.2798; 0.7509 0.7222 0.2581; 0.8947 0.4121 0.2347", "O": "0.5013 0.3100 0.7154; 0.9984 0.3244 0.7147; 0.0012 0.6834 0.6551; 0.4965 0.6819 0.6544; 0.2490 0.1841 0.6411; 0.7488 0.1881 0.6410; 0.7491 0.8084 0.5818; 0.2485 0.8101 0.5815; 0.9989 0.3080 0.5664; 0.4987 0.3083 0.5663; 0.4990 0.6904 0.5078; 0.9986 0.6904 0.5077; 0.7487 0.1901 0.4922; 0.2489 0.1906 0.4921; 0.2487 0.8080 0.4336; 0.7488 0.8080 0.4335; 0.9984 0.3100 0.4184; 0.4991 0.3082 0.4181; 0.4987 0.6878 0.3589; 0.9989 0.6838 0.3588; 0.2464 0.1815 0.3455; 0.7511 0.1831 0.3448; 0.7482 0.8245 0.2852; 0.2511 0.8094 0.2846", "Sn": "0.7483 0.5073 0.6851; 0.2502 0.4980 0.6848; 0.9986 0.9985 0.6113; 0.4990 0.9988 0.6109; 0.7490 0.4990 0.5370; 0.2486 0.4995 0.5370; 0.9986 0.9994 0.4629; 0.4989 0.9989 0.4629; 0.2490 0.4986 0.3890; 0.7485 0.4983 0.3886; 0.0001 0.9977 0.3151; 0.4982 0.0069 0.3149"}}, "notes_on_the_results": {"doubts": ["Some of its molecules are on no cation, and can turn at little cost, so its levels and the vacuum's step are those of just one of many nearly tied arrangements."]}, "run_times": ["a crystal's r²SCAN+rVV10 relaxation in VASP, with steps from PET-MAD (6 atoms): 398 s on 16 vCPUs (AMD EPYC).", "a search of the faces with the learned potential PET-MAD, 5 runs (18 to 48 atoms): 106 to 299 s each on 16 vCPUs (Intel Xeon).", "a film's r²SCAN+rVV10 relaxation in VASP, with steps from PET-MAD, 9 runs (18 to 48 atoms): 564 to 2,853 s each on 16 vCPUs (AMD EPYC, Intel Xeon).", "relaxations with the learned potential PET-MAD (48 atoms): 30 s on 8 vCPUs (Intel Xeon).", "a film's single points in VASP, in r²SCAN+rVV10, r²SCAN, PBEsol and the LDA, with Bader's charges by critic2, 2 runs (18 to 48 atoms): 473 to 1,783 s each on 16 vCPUs (AMD EPYC).", "a film's one-shot HSE06 single point in VASP, after one in r²SCAN+rVV10, 2 runs (18 to 48 atoms): 584 to 1,694 s each on 16 vCPUs (AMD EPYC).", "a crystal's single points in VASP, in r²SCAN+rVV10, r²SCAN, PBEsol and the LDA, with Bader's charges by critic2, 2 runs (6 to 12 atoms): 265 to 323 s each on 16 vCPUs (AMD EPYC, Intel Xeon).", "a crystal's one-shot HSE06 single point in VASP, after one in r²SCAN+rVV10, 3 runs (6 to 12 atoms): 343 to 631 s each on 16 vCPUs (AMD EPYC).", "a crystal's single points in VASP, in r²SCAN+rVV10, r²SCAN, PBEsol and the LDA, with Bader's charges by critic2 (6 atoms): 162 s on 8 vCPUs (AMD EPYC).", "a molecule's r²SCAN+rVV10 relaxation in VASP, and its single points in the other functionals (2 atoms): 496 s on 16 vCPUs (AMD EPYC)."]}